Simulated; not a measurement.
{"fragment": "Mo((CH3)3CN)2", "formula": "MoC8H18N2", "face": "Mo₅Si₃(110)", "about": "Part of a network of reactions for the thermal atomic layer deposition of Mo5Si3 on itself. The slab was cut from the crystal at rev-vdW-DF2's lattice (a = 9.661, c = 4.905 Å), and is 6.8 Å thick, with its lowest 39% of atoms held and Si outermost. In rev-vdW-DF2 it had the lowest surface energy of 18 endings of 3 low-index faces that aren't polar, each in its smallest cell, at chemical potentials midway between those of the film's equilibria with its two neighbouring solids. In rev-vdW-DF2's tests of this slab with Cl, CO and an adatom, a finer k-mesh than the energies' moved an energy of adsorption by up to 0.01 eV (0.7%), a wider cell (where the site was the same) by 0.010 eV (0.5%), and more held layers by 0.11 eV (5.8%), where the percentages are of those energies' mean size.", "method": "Plane-wave PAW DFT. rev-vdW-DF2 made the structures and vibrations, from starts that learned potentials proposed, and r²SCAN+rVV10, optB88-vdW and RPBE are single points on those structures. optB88-vdW is close kin to rev-vdW-DF2, so their agreement shows little, and RPBE has no dispersion, so it binds large fragments too weakly. A star marks what is adsorbed. Each fragment is alone in its cell on a clean face, where a film that grows is crowded and rough. Energies are electronic, with no zero-point energy unless they say so. The slab is Mo50Si40, with its lowest 35 atoms held, in a cell of 1.68 nm² by 25 Å, with a dipole correction. Its k-mesh is 2×2 shifted for structures and 3×3 shifted for energies, which are extrapolated from a Gaussian smearing of 0.2 eV. Each energy had a search for lower electronic states. rev-vdW-DF2's also tested for a magnet, and the other methods have spin only where it found one. Free molecules and solids were relaxed in rev-vdW-DF2 too, in cells and meshes of their own, and each method has one cutoff for them and the slab. Atoms count as bonded within 1.22 times the sum of their covalent radii plus 0.1 Å, and hollows of different stacking aren't told apart. Wavenumbers are with the slab held still, so by the reduced mass the stretch of a bond to one of its atoms is too low, by up to about half where that atom is much the lighter.", "search": "The learned potential PET-MAD relaxed 112 starts, which were made by docking it at random sites. It then tried 96 changes to the lowest. Another learned potential relaxed 144 more starts. DFT relaxed 4 of the proposed structures.", "known_errors": ["Against 9 binding energies of H, O and small molecules on Ru, Rh and Ir, derived from measurements, the mean absolute error was 0.33 eV (29% of the mean size) in rev-vdW-DF2, 0.49 (43%) in r²SCAN+rVV10, 0.33 (29%) in optB88-vdW and 0.29 (25%) in RPBE. In rev-vdW-DF2, all of them were too strong. RPBE's error is mostly that of NH₃ and two alkanes, which it binds too weakly or not at all. In rev-vdW-DF2, 7 differences between them of over 0.2 eV (0.61 on average) were 25% off, and 100% had the right sign. So rev-vdW-DF2 missed our pass mark (0.2 eV and 25%, with differences under 50% off and 85% right in sign). Trends between faces are barely tested. No measured case had a halogen, a precursor or a large ligand, or was on Mo or a compound.", "In all 26 whole reactions that were checked against tabulated enthalpies (of metal halides, carbonyls and RuO₄), all four methods put the way from the gaseous precursor to the film too far uphill, by a mean 1.6 to 1.9 eV a molecule (47% to 57% of the mean size). Their spread doesn't show this error, and how it's shared among the steps is unknown.", "A random 75 early fragments were searched again, about three times as hard and from another seed. In rev-vdW-DF2 that found a state over 0.1 eV lower (3% of a mean formation energy) in 6 of them, by at most 0.8 eV. The larger ones among them had had about 50 to 65 starts on PET-MAD, where later ones have 112."], "first_starts_that_became_something_else_on_PET-MAD": {"Mo((CH3)3CN)* + (CH3)3CN*": 2}, "formation_energy_eV": {"reaction": "Mo(solid) + 8 CH4(g) + 2 NH3(g) → Mo((CH3)3CN)2* + 10 H2(g)", "rev-vdW-DF2": 4.3, "r²SCAN+rVV10": 5.02, "optB88-vdW": 4.06, "RPBE": 8.11, "range": "4.05 eV, 75% of their mean size (0.96 eV without RPBE)", "signs": "agree"}, "in_rev-vdW-DF2": {"bonded": "Mo to 3 Mo and 3 Si; N to 2 Mo (×2)", "bonds_to_the_slab_Å": {"Mo1–Si(s)": [2.31, 2.61, 2.68], "Mo1–Mo(s)": [2.79, 3.0, 3.01], "N15–Mo(s)": [2.12, 2.25], "N29–Mo(s)": [2.11, 2.19]}, "own_bonds_Å": {"C2–C6": 1.54, "C6–C7": 1.53, "C6–C11": 1.54, "Mo1–N15": 2.16, "C6–N15": 1.51, "C16–C20": 1.54, "C20–C21": 1.54, "C20–C25": 1.53, "Mo1–N29": 2.23, "C20–N29": 1.51}, "bader_charge_e": -1.06, "bader_charges_e": {"Mo1": 0.66, "C2": 0.02, "C6": 0.32, "C7": 0.0, "C11": 0.01, "N15": -1.14, "C16": 0.01, "C20": 0.33, "C21": -0.01, "C25": 0.01, "N29": -1.15}, "work_function_eV": {"clean": 4.94, "with_it": 4.17}, "d_band_centre_of_the_bonded_atoms_when_clean_eV": -0.34, "largest_move_of_a_slab_atom_Å": 0.35, "wavenumbers_cm-1": "67 73 84 93 101 128 134 145 192 207 213 223 227 234 241 263 270 280 298 315 343 366 370 382 389 474 476 500 509 523 536 748 755 850 853 883 889 892 893 917 918 991 995 997 999 1136 1142 1188 1190 1193 1196 1323 1329 1335 1336 1360 1365 1388 1406 1415 1415 1421 1423 1434 1435 1437 1446 1451 1467 2738 2922 2923 2926 2940 2942 2967 2987 2991 2992 2999 2999 3003 3009 3012 3017 3025 3026", "poses_and_their_eV_above_it_on_the_structures_mesh": [["Mo to 3 Mo and 3 Si; N to 2 Mo (×2)", 0.0], ["Mo to 3 Mo and 3 Si; N to 2 Mo", 0.19], ["Mo to 3 Mo and 3 Si; N to 1 Mo; N to 2 Mo", 0.19], ["Mo to 3 Mo and 3 Si; N to 2 Mo; N to 1 Mo and 1 Si", 0.25]], "structure_Å": "Mo1 0.00 0.00 0.68; C2 -0.64 -2.83 3.06; H3 -0.27 -3.72 2.54; H4 -1.01 -3.12 4.05; H5 0.21 -2.14 3.20; C6 -1.76 -2.16 2.25; C7 -2.95 -3.11 2.18; H8 -3.80 -2.65 1.65; H9 -2.68 -4.05 1.67; H10 -3.29 -3.36 3.19; C11 -2.23 -0.90 3.01; H12 -2.56 -1.18 4.02; H13 -3.08 -0.43 2.49; H14 -1.43 -0.15 3.11; N15 -1.19 -1.78 0.90; C16 2.98 -1.16 2.78; H17 3.92 -1.55 2.38; H18 2.19 -1.89 2.56; H19 3.08 -1.07 3.87; C20 2.66 0.21 2.16; C21 1.47 0.82 2.93; H22 0.55 0.17 2.85; H23 1.24 1.84 2.61; H24 1.67 0.83 4.02; C25 3.88 1.12 2.32; H26 3.69 2.13 1.91; H27 4.75 0.69 1.80; H28 4.13 1.22 3.39; N29 2.23 0.04 0.73; Mo(s) -0.53 1.17 -2.03; Si(s) 0.70 -1.05 -1.25; Mo(s) 2.15 1.41 -0.88; Mo(s) -2.13 -0.99 -0.82; Si(s) 0.03 2.61 0.07; Si(s) -2.06 1.47 0.07; Mo(s) -0.81 -3.26 -0.74; Mo(s) 3.41 -0.94 -0.84"}, "run_times": ["a search for a fragment's poses with the learned potential PET-MAD (119 atoms): 1,400 s on 16 vCPUs (AMD EPYC).", "relaxations with a learned potential, and not DFT (119 atoms): 38 s on one shared H100.", "rev-vdW-DF2 relaxation of a slab, 5 runs (90 to 119 atoms): 49 to 1,497 s each on 16 vCPUs (AMD EPYC, Intel Xeon).", "rev-vdW-DF2 single point on a slab, with a search for lower electronic states, 3 runs (90 to 119 atoms): 79 to 846 s each on 16 vCPUs (AMD EPYC, Intel Xeon).", "r²SCAN+rVV10 single point on a slab, with a search for lower electronic states, 2 runs (90 to 119 atoms): 182 to 335 s each on 16 vCPUs (AMD EPYC).", "optB88-vdW single point on a slab, with a search for lower electronic states, 2 runs (90 to 119 atoms): 82 to 248 s each on 16 vCPUs (AMD EPYC, Intel Xeon).", "RPBE single point on a slab, with a search for lower electronic states, 2 runs (90 to 119 atoms): 86 to 96 s each on 16 vCPUs (AMD EPYC).", "rev-vdW-DF2 force constants of an adsorbate by finite differences in the DFT code, 5 runs (119 atoms): 930 to 3,337 s each on 16 vCPUs (AMD EPYC, Intel Xeon)."]}